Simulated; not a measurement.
{"formula": "Ag4RhF7", "space_group": "F-43m", "property": "Pockels effect", "method": {"name": "r²SCAN perturbation theory for χ⁽²⁾, the Raman tensors, the Born charges and the vibrations at Γ, in a clamped cell at 0 K and at low optical frequency", "program": "The DFT code, with our own scripts for combining those by Veithen, Gonze and Ghosez's formula", "known_error": "In our tests of χ⁽²⁾, from which the electrons' part follows, on CdTe, ZnGeP₂, GaAs and ZnO, whose gaps in r²SCAN are under 1.5 eV, the largest entries were 1.2, 1.2, 1.35 and 3.2 times those measured with infrared light (ZnO's by Zu et al., arXiv:2304.14532), and a smaller entry was far rougher."}, "notes": ["The electrons' response keeps r²SCAN's own gap, which is about 0.7 eV on its k-mesh, though a mesh can miss the band edges. The electrons' part of r doesn't rest on the vibrations, and is given for its own best directions.", "The remaining notes are on the crystal's structure and ground state.", "r²SCAN puts Cu's and Ag's filled d levels too high, so such a compound's gap is typically 1 to 2 eV too narrow, and can close."], "structure": {"cell": {"a": 9.595}, "sites": [["Ag", "16e", 0.3894, 0.3894, 0.3894], ["Rh", "4a", 0, 0, 0], ["F", "4c", 0.25, 0.25, 0.25], ["F", "24f", 0.2072, 0, 0]], "relaxed_in": "r²SCAN", "starting_structure": "a calculated one, made by putting other elements into a structure from the Materials Project or the Crystallography Open Database and relaxing it with the learned potential PET-OMat"}, "values": {"largest_r_pm_per_V": null, "largest_n3r_pm_per_V": null, "largest_n3r_over_the_permittivity_along_the_field_pm_per_V": null, "largest_electrons_part_pm_per_V": 0.98, "refractive_index": 1.864}, "ground_state": {"method": "r²SCAN", "program": "dft", "energy_above_hull_meV_per_atom": 108, "magnetic_order": "none"}, "notes_on_the_results": {"notes": ["No r is given. A vibration at Γ is imaginary, at 41i cm⁻¹, so in r²SCAN the crystal would distort, unless zero-point motion or heat holds it. The ions' response is given only at a minimum. That vibration's kinetic energy is 54% Ag and 46% F. Moving the atoms along the vibration at 41i cm⁻¹ would lower the space group to I-4, R3 or Cm, or further, depending on how its components are combined."]}, "run_times": {"this_property": ["r²SCAN DFPT Raman tensors and χ⁽²⁾ with their ground state (12 atoms, 4×4×4 k-mesh, 5×5×5 k-mesh for the density and further k-points of its own for the field's response): 49 s on 16 vCPUs (AMD EPYC).", "r²SCAN DFPT Γ-point phonons, permittivity and Born charges with their ground state (12 atoms, 6×6×6 k-mesh, further k-points of its own for the field's response): 97 s on 16 vCPUs (AMD EPYC).", "Together these used 39 vCPU-minutes."]}}